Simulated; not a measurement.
{"formula": "BaZnAsF", "space_group": "P4/nmm", "property": "point defect", "of": {"defect": "O on As's site"}, "method": {"name": "r²SCAN supercell at one k-point, searched from several starting structures in PBEsol, corrected for its size, and set against HSE06's band edges", "program": "VASP 6.6.1, with our DFT code for the band edges and the permittivity, and pydefect 0.10.1 for the correction"}, "notes": ["Charges from +1 to −1 were calculated, in a supercell of 48 atoms whose images lie 9.5 Å apart. There, at one mean-value k-point, away from Γ, VASP relaxed eleven defect structures with PBEsol, and then, with r²SCAN, the best at each charge that the defect held. A relaxation stops, often at its first step in the second functional, once it is predicted to gain under 4 meV more in the first or 8 meV in the second, and that gain is counted. One that runs out of steps may have up to 50 meV left. The size correction (after Kumagai and Oba) uses a static permittivity of 13.5 to 17.8 by axis.", "F₂ and O₂ are taken as no richer than at 1000 K and 1 bar, and all else is at 0 K.", "Only the nearest neighbours are listed, so longer bonds may be left out."], "values": {"host_band_gap_eV": 1.01, "stable_charges": [1, 0], "transition_levels": [{"charges": "+1/0", "above_valence_band_eV": 0.99, "below_conduction_band_eV": 0.01, "kind": "shallow donor"}], "formation_energy_with_fermi_level_at_valence_band_top_eV": {"+1": 1.03, "0": 2.02, "-1": 3.08}, "formation_energy_with_fermi_level_in_mid_gap_eV": 1.53, "growth_for_these_energies": {"favours_the_defect": "most", "chemical_potentials_from_elements_at_0_K_eV": {"O": -3.24, "As": -0.89}, "in_equilibrium_with": ["solid BaF₂ from the Materials Project", "solid BaZn₁₃ from the Materials Project", "solid ZnO from the Materials Project", "solid BaZnO₂ from the Materials Project"]}}, "structure": {"origin_choice": 2, "cell": {"a": 4.234, "c": 9.566}, "sites": [["Ba", "2c", 0.25, 0.25, 0.3366], ["Zn", "2a", 0.75, 0.25, 0], ["As", "2c", 0.25, 0.25, 0.8455], ["F", "2b", 0.75, 0.25, 0.5]], "relaxed_in": "r²SCAN", "starting_structure": "a calculated one from the Materials Project"}, "ground_state": {"method": "r²SCAN", "program": "our DFT code", "energy_above_hull_meV_per_atom": 0, "magnetic_order": "none"}, "notes_on_the_results": {"notes": ["Aligned by the mean electrostatic potential, HSE06's valence-band top lies 0.23 eV below r²SCAN's, and its conduction-band bottom 0.19 eV above r²SCAN's, whose gap is 0.59 eV with the supercell's settings. Unless it is said below, a deep level stays put while those edges move, so its depth changes by that edge's shift.", "The level (+1/0) is shallow: no deeper state of its electron was found by a search that began in PBEsol, and a hydrogen-like model with a calculated band mass of 0.23 free-electron masses binds it by roughly 0.012 eV. No negative state was found to be stable in the gap (though the crossing (+1/−1) lies only 0.02 eV inside the conduction band).", "At a charge of +1, it has 2 Zn at 1.98 Å and 3 Ba at 2.77 to 3.60 Å, where As had 4 Zn at 2.58 Å and 4 Ba at 3.46 Å (of which 1 Ba is now 4.24 Å away and 2 Zn are now 3.38 Å away), and lies 0.8 Å off the site.", "At a charge of −1 it or the atoms near it can rearrange, but the best such structure that was found misses being stable by 0.06 eV where it comes nearest: it has 2 Zn at 1.96 Å and 3 Ba at 2.53 to 3.58 Å, where As had 4 Zn at 2.58 Å and 4 Ba at 3.46 Å (of which 1 Ba is now 4.58 Å away and 2 Zn are now 3.24 to 3.31 Å away), and lies 1.2 Å off the site.", "The remaining notes are on the crystal's structure and ground state.", "At its size, the gap in r²SCAN is typically 20 to 40% too narrow, by our tests, and can be under half the real one."], "on_the_method": {"known_error": "Twenty donors' levels were 0.15 eV from measured ones on average, but the seven deeper than 0.1 eV were 0.4 off and the worst 1.4; formation energies were 0.5 eV off for Schottky and Frenkel pairs, nearly all in halides, and a like calculation of neutral oxygen vacancies was 0.8 eV off."}}, "run_times": {"this_property": ["Our DFT code, r²SCAN single point (8 atoms, 64 k-points): 8 s on 4 vCPUs (AMD EPYC).", "Our DFT code, HSE06 single point (8 atoms, 147 k-points): 38 s on 16 vCPUs (AMD EPYC).", "Our DFT code, r²SCAN single point with band energies (8 atoms, 147 k-points, bands at 4 k-points): 7 s on 4 vCPUs (AMD EPYC).", "Our DFT code, r²SCAN DFPT Γ-point phonons, permittivity and Born charges with their ground state (8 atoms, 256 k-points, further k-points of its own for the field's response): 78 s on 16 vCPUs (AMD EPYC).", "pydefect, finite-size charge corrections, 10 runs: 2 to 3 s each on 4 vCPUs (AMD EPYC), summing to 22 s.", "Its runs, timed or not, include those on the perfect crystal, and any on an element, but not those behind its hull of competing phases."]}}